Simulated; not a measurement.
{"formula": "HgNb2Te4", "space_group": "P3m1", "property": "magnetic ground state among collinear orders", "method": {"name": "r²SCAN+rVV10", "program": "dft", "known_error": "On metals with no moment on V to Ni or in an f shell in our tests, it told rightly whether a magnet has a net moment or is an antiferromagnet in 4 of 7, gave moments to 7 of 18 that have no magnetic order, and made weak magnets' moments several times too large. Its competing phases and elements may have used any of our builds. Put on one zero, their energies agreed within 0.13 meV per atom in nine of ten, but about one magnetic run in fifty ended in another state."}, "notes": ["The moments are spins alone, and a site's is that within a sphere whose radius is about 0.4 of its atom's shortest bond.", "A label such as Nb1 counts that element's sites, in the structure's order.", "The values with spin–orbit coupling rest on a further run, with no atom moved and the spins started along c. All the others leave it out.", "r²SCAN+rVV10 can give a metal moments that are too large, or that the real one lacks, and can choose the wrong order."], "caution": "Some of these results are doubtful; see the notes after them.", "structure": {"cell": {"a": 3.684, "c": 17.369}, "sites": [["Hg", "1a", 0, 0, 0], ["Nb", "1a", 0, 0, 0.283], ["Nb", "1b", "1/3", "2/3", 0.6889], ["Te", "1a", 0, 0, 0.5836], ["Te", "1a", 0, 0, 0.7946], ["Te", "1b", "1/3", "2/3", 0.1771], ["Te", "1b", "1/3", "2/3", 0.3883]], "relaxed_in": "r²SCAN+rVV10", "starting_structure": "a calculated one, made by putting other elements into a structure from the Materials Project or the Crystallography Open Database and relaxing it with the learned potential PET-OMat"}, "values": {"magnetic_order": "antiferromagnetic", "kind_of_order_is_decided_in_this_method": false, "net_moment_μB_per_formula_unit": 0.0, "site_moments_μB": {"Nb1": [0.63, -0.63], "Nb2": [0.63, -0.63]}, "with_spin_orbit": {"sizes_of_spin_moments_μB": {"Nb": 0.57}}, "without_it_on_the_same_k_points": {"sizes_of_spin_moments_μB": {"Nb": 0.6}}, "list_of_orders": [{"order": "the ground state's order (spins opposed in none of the Nb1–Nb1 pairs at 3.68 Å, none of the Nb1–Nb2 pairs at 7.36 Å and all at 10.54 Å)", "energy_meV_per_magnetic_atom": -0.7}, {"order": "parallel spins", "energy_meV_per_magnetic_atom": 0}, {"order": "spins opposed in none of the Nb1–Nb1 pairs at 3.68 Å, all of the Nb1–Nb2 pairs at 7.36 Å and none at 10.54 Å", "energy_meV_per_magnetic_atom": 2.1}]}, "ground_state": {"method": "r²SCAN+rVV10", "program": "dft", "energy_above_hull_meV_per_atom": 39}, "notes_on_the_results": {"notes": ["By their coarse meshes of k-points, the list's energies can be several meV off.", "The magnetic order is undecided, since the lowest states are too close to rank with confidence. One of them has a net moment of 1.9 μB per formula unit, and the values are for another. Spins are parallel out to 10.42 Å, and opposed in all of the Nb1–Nb2 pairs at 10.53 Å and in none at 11.05 Å. The spins form (001) layers 7.0 to 10.3 Å apart, two up and two down.", "This is the lowest state found from 12 collinear starts. The list's distances and energies, per Nb, are from rougher runs with fewer k-points, on the structure relaxed from parallel spins. With the two compared states relaxed and with the full k-points, this state lies 0.9 meV per Nb below parallel spins. The list leaves out further states, from +2.3 up.", "Spin–orbit coupling takes the ground state's density of states at the Fermi level from 0.21 to 0.28 per eV per atom."]}}